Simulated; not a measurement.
{"title": "A matched pair for the selective deposition of Ru: Ru(acac)₂(CO)₂, with BuSH as the inhibitor, on TiN(100) and on Si₃N₄", "precursor": "Ru(acac)₂(CO)₂ [bis(acetylacetonato)dicarbonylruthenium]", "inhibitor": "BuSH [butanethiol]", "co-reactant": "H₂ [hydrogen]", "series": ["Selective deposition: each precursor, after BuSH [butanethiol], on two surfaces. The first is bare TiN(100), and the second is amorphous Si₃N₄ with 4.3 NH₂ and 4.3 NH per nm²", "Selective deposition: Ru(acac)₂(CO)₂ [bis(acetylacetonato)dicarbonylruthenium], after each inhibitor, on two surfaces. The first is bare TiN(100), and the second is amorphous Si₃N₄ with 4.3 NH₂ and 4.3 NH per nm²"], "method": "Plane-wave PAW DFT, on periodic slabs. Learned potentials quenched any glass and proposed the poses and paths, and r²SCAN+rVV10 refined the lowest, so it gives the structures, bond lengths and charges. The other functionals' energies are single points on those structures, with hybrids only where the slab has a gap. A lower pose or path may exist, and only a few sorts of first reaction were searched. On a layer those were up to three sorts at what is left of the surface, and one attack on the inhibitor.", "known_errors": "Such calculations failed our test of whether they predict a measured selectivity. A kinetic rule, which we fixed beforehand, turned their energies into a call of growth on one surface, on the other, or with no selectivity. It was right for 22 of 50 published cases (44%), where always saying “no selectivity” is right for 25. Of the 25 selective cases it got 6 and had 3 backwards, and it called 9 of the other 25 selective. Where all the functionals agreed it was right for 19 of 38. On 24 further cases it got 11, as does that same guess. This tests the slabs, the energies and that rule together, and says nothing of any one energy's accuracy. The simpler comparisons of rates that are given here weren't tested themselves, and neither they nor the methods' agreement should be read as a forecast of whether or where a film grows. Each surface is one small, ideal patch, which is taken to stay as it is. A rate is that of the most reactive site that was found, however scarce, so a face with few such sites can seem as reactive as one with many. Steps, grain boundaries, dirt, later reactions, the precursor's decomposition in the gas and the growth of nuclei are left out, so a ratio of first steps' rates isn't a film's selectivity. This method's transition states missed our check against measurements: r²SCAN+rVV10 put 18 of 19, mostly of small molecules on silicon and metals, lower against the gas than experiments do, and was off by 0.38 eV on average (76% of their mean size, or 3.7 decades in a rate at 250 °C), and rev-vdW-DF2 by 0.30 eV (59%). A second check judged r²SCAN+rVV10's mean errors by pass marks that we fixed beforehand. Its measurements are mostly of small molecules, and its desorptions mostly of weakly bound ones, near 200 K. The 55 free-energy barriers to desorption from metals were 22% off, mostly too high, which passes, but is no better than guessing one value for all (rev-vdW-DF2 was 30% off, mostly too low, and misses). Without Au and Ag r²SCAN+rVV10's error is 32%, which would miss. The 31 on bare oxides and graphite were 18% off, which passes (rev-vdW-DF2 was 29% off, and misses). The 20 prefactors of desorption were 1.5 decades off, mostly too high, which only just passes, but is no better than guessing one value for all. The 16 free-energy barriers to a first reaction on metals were 26% off, mostly too low, which misses (rev-vdW-DF2 was 26% off, mostly too low, and misses). The 14 free-energy barriers to a layer's decomposition on metals were 51% off, mostly too high, which misses, and is no better than guessing one value for all (rev-vdW-DF2 was 50% off, and misses). The worst was four times too high, in a perfect layer that left its fragments no free site, and 3 more layers gave no value. The 10 chances that a precursor reacts at a collision were 4.2 decades off, too high in 8, which misses, and is no better than guessing one value for all (rev-vdW-DF2 was 4.0 decades off, too high in 8, and misses). About half of those references are our estimates from the dose that saturates a face, whereas the calculation is for its best site. The 12 chances that H₂ or CH₄ reacts at a collision with a metal were 1.6 decades off, too high in 12, which passes (rev-vdW-DF2 was 1.0 decades off, too high in 10, and passes). The 43 full layers' densities were 27% off, which misses. On metals the outcome was right for 42 of 43 molecules that react on heating, and 18 of 27 that leave whole, which misses. Another 5 of its slowest cases hadn't ended. No rate was checked for a precursor of Mo, Ru or Hf, on a native oxide, or for any precursor on a layer. The Si₃N₄ slab isn't in its lowest form. The values here count from the slab as it was prepared, unless they say otherwise.", "definitions": "Energies are electronic ones, in eV, with no zero-point term. A binding energy, a top and a reaction energy count from the surface and the molecule apart, and are negative where they lie lower. A reaction's top is its highest saddle, or what stands in for one, and its products may lie higher still. Its barrier is that top above the whole molecule's bound state, as it's given. No barrier was searched between that state and the gas or a path's start, so the desorption barrier is taken as the binding's size. A reaction's values are those of the site where its path was followed, and its product may lie lower at another. A table of the fastest reaction's rates takes each method's own fastest at each temperature. But on a layer each reaction's way in from the gas was followed too, and gives the top where it's the harder step. A layer's loss counts from the intact layer, with any co-reactant apart. It's that of one of the better-held molecules, so a weaker one may go sooner, and the last ones later. A method that has no value for it is given r²SCAN+rVV10's in the fates. Those and the uptakes are a freshly dosed layer's, before any co-reactant. A star marks what is bound to the surface, and ·H a molecule or ligand that has taken up a hydrogen.", "rates": {"about": "Rates are by transition-state theory, from each named method's energies on r²SCAN+rVV10's structures, with a value for each temperature. The spread is the range of the methods' logarithms. rev-vdW-DF2 and optB88-vdW are close kin, so their agreement shows little. Gases are ideal, with their translation, rigid rotation, symmetry number and spin. Calculated vibrations are r²SCAN+rVV10's harmonic ones, of the whole molecule and of the surface's light atoms that it engages. A small imaginary one counts as real, and any under 50 cm⁻¹ is raised to that. Estimated vibrations come from a rule of ours, which turns a gas's rigid motions into soft vibrations and is fitted to calculated ones, so their prefactors are only typical ones. On 919 calculated states, most of them outside that fit, it misses the free energy's thermal part by 12% on average (about 13-fold in a rate at 280 °C), and by far more with bulky ligands, so it's shifted to match a like calculated state where there is one. For a bulky precursor that is bonded or reacting on an insulator's layer, that shift instead comes from fits of ours to how tightly its structure is held, made on about 4,000 calculated states. With each face left out in turn, they miss those states' thermal part by 5% on average (about threefold in a rate at 250 °C). They're less sure in the most crowded states, and at a top that is no saddle. On a conductor's layer the same fits are used, and are less sure, since they were made on insulators. They're corrected there by half of their mean miss on the clean face, for that precursor or else for others. Every site is taken to cover 0.2 nm², to match the calculated one, to ignore its neighbours and to trap each molecule that strikes it while it's empty. Desorption follows from that by detailed balance. “At once” marks a constant over kT/h, about 10¹³ s⁻¹, where this theory fails and no spread is given. A reaction's rate is how fast an unreacted site is converted for good, if that were its only reaction. A product can fall back until its by-product leaves, or until a further step uses it up, which is assumed to take a second. Only the time that a site spends unreacted is counted, so a rate can exceed that step's. A layer's group that leaves as a molecule counts as lost only once it's in the gas. An H atom that splits off an arriving molecule on a metal is assumed not to return. The rate includes the wait for a molecule, so it can't exceed the collisions, and methods that all reach that limit may still differ on the barrier. Tunnelling, other conformers and a weakly bound molecule's free gliding are left out, so the spread isn't the whole error. These are single steps on an ideal face, and not rates of growth.", "celsius": [150, 250, 350], "pressures_Pa": {"precursor": 10, "inhibitor": 100, "co-reactant": 100}}, "surfaces": {"TiN(100)": {"is": "bare TiN(100)", "work_function_eV": {"r²SCAN+rVV10": 2.78}}, "Si₃N₄": {"is": "amorphous Si₃N₄ with 4.3 NH₂ and 4.3 NH per nm²", "note": "This is one patch of 1.2 nm² of one glass, whose sites differ from each other and from other patches'. Its top has tetrahedra that share an edge, which may be unusually reactive.", "slab's_band_edges_from_the_vacuum_eV": {"r²SCAN+rVV10": {"highest_filled": -4.53, "lowest_empty": -0.76}, "HSE06-D3(BJ)": {"highest_filled": -5.15, "lowest_empty": -0.75}}}}, "precursor_on_the_clean_surfaces": {"Si₃N₄": {"cell": "2.33 nm², 210 atoms before the gas, 1×1 k-points and 540 eV", "doubts": ["Some of these results are doubtful; see the notes after them."], "whole_molecule": {"held_by": "3 hydrogen bonds between its O and the face's H", "shortest_distances_Å": {"its O to the face's H": 2.22}, "bader_charge_of_the_bound_molecule_e": -0.04, "binding_energy_eV": {"r²SCAN+rVV10": -1.04, "rev-vdW-DF2": -0.86, "optB88-vdW": -1.21, "HSE06-D3(BJ)": -1.15, "ωB97M-V": -1.18, "spread": "0.35 eV (34%)"}, "vibrations": "calculated", "desorption": {"log10_prefactor_per_second_at_250_C": 19.6, "log10_rate_constant_per_second": {"r²SCAN+rVV10": [8.4, 10.6, 12.0], "rev-vdW-DF2": [10.5, 12.3, "at once"], "optB88-vdW": [6.4, 8.9, 10.6], "HSE06-D3(BJ)": [7.1, 9.5, 11.1], "ωB97M-V": [6.7, 9.2, 10.8], "spread": [4.1, 3.4, null]}}}, "fastest_reaction_by_r²SCAN+rVV10_at_250_C": {"equation": "N–H* + Ru(acac)₂(CO)₂ → N–Ru(acac)(CO)₂* + Hacac", "doubts": ["Some of these results are doubtful; see the notes after them."], "sort": "exchange of its acac with the face's N–H", "lengths_at_its_top_Å": {"N–H, parting": 1.01, "H–O, forming": 2.15, "Ru–N, forming": 2.83}, "reaction_energy_with_the_by_product_in_the_gas_eV": {"r²SCAN+rVV10": 1.17, "rev-vdW-DF2": 1.06, "optB88-vdW": 0.96, "HSE06-D3(BJ)": 0.88, "ωB97M-V": 1.21, "spread": "0.33 eV (28%)"}, "desorption_barrier_of_the_by_product_eV": {"r²SCAN+rVV10": 1.16, "rev-vdW-DF2": 0.92, "optB88-vdW": 1.17, "HSE06-D3(BJ)": 1.04, "ωB97M-V": 1.27, "spread": "0.35 eV (30%)"}, "vibrations": "calculated", "log10_prefactor_per_second_at_250_C": 12.5, "notes_on_the_results": {"doubts": ["Its saddle is very loose, or another motion's."]}}, "other_reactions": [{"equation": "Ru(acac)₂(CO)₂ → RuC₁₂H₁₄O₆*, with new covalent bonds", "r²SCAN+rVV10": {"reaction_energy_eV": -0.84}}, {"equation": "Ru(acac)₂(CO)₂ → Ru(acac)₂(CO)* + CO", "doubts": ["Some of these results are doubtful; see the notes after them."], "r²SCAN+rVV10": {"reaction_energy_with_the_by_product_in_the_gas_eV": 0.08}, "notes_on_the_results": {"doubts": ["Its saddle is very loose, or another motion's."]}}], "notes_on_the_results": {"doubts": ["D3's coefficients for Ru switch near these structures, by a step of about 0.10 eV for each such atom, so HSE06-D3(BJ)'s values are less sure."]}}}, "inhibitor_on_the_clean_surfaces": {"TiN(100)": {"cell": "1.16 nm², 104 atoms before the gas, 3×3 k-points and 510 eV", "whole_molecule": {"held_by": "1 bond between its S and the face's Ti", "shortest_distances_Å": {"its S to the face's Ti": 2.68}, "bader_charge_of_the_bound_molecule_e": -0.04, "binding_energy_eV": {"r²SCAN+rVV10": -1.06, "rev-vdW-DF2": -0.93, "optB88-vdW": -1.07, "spread": "0.14 eV (13%)"}, "vibrations": "calculated", "desorption": {"log10_prefactor_per_second_at_250_C": 17.6, "log10_rate_constant_per_second": {"r²SCAN+rVV10": [6.0, 8.3, 9.8], "rev-vdW-DF2": [7.6, 9.6, 10.8], "optB88-vdW": [5.9, 8.2, 9.7], "spread": [1.7, 1.4, 1.1]}}}, "fastest_reaction_by_r²SCAN+rVV10_at_250_C": {"equation": "BuSH → SBu* + H*, by S–H scission, with the H going to the face's N", "doubts": ["Some of these results are doubtful; see the notes after them."], "sort": "scission of its S–H bond at the face's N", "lengths_at_its_top_Å": {"S–H, parting": 1.55, "H–N, forming": 1.45}, "bader_charge_of_the_gas's_atoms_at_its_end_e": -0.27, "vibrations": "calculated and estimated", "log10_prefactor_per_second_at_250_C": 13.4, "notes_on_the_results": {"doubts": ["By r²SCAN+rVV10 at 250 °C its H could return within a second, so its rate holds only if that H is carried off."]}}, "other_reactions": [{"equation": "BuSH → SBu* + H*, by S–H scission, on the face's metal atoms"}, {"equation": "BuSH → SH* + C₄H₉*"}]}, "Si₃N₄": {"cell": "1.16 nm², 105 atoms before the gas, 1×1 k-points and 510 eV", "whole_molecule": {"held_by": "1 hydrogen bond between its H and the face's N and 1 hydrogen bond between its S and the face's H", "shortest_distances_Å": {"its H to the face's N": 2.03, "its S to the face's H": 2.5}, "bader_charge_of_the_bound_molecule_e": -0.04, "binding_energy_eV": {"r²SCAN+rVV10": -0.77, "rev-vdW-DF2": -0.71, "optB88-vdW": -0.87, "HSE06-D3(BJ)": -0.88, "ωB97M-V": -0.77, "spread": "0.17 eV (22%)"}, "vibrations": "calculated", "desorption": {"log10_prefactor_per_second_at_250_C": 17.4, "log10_rate_constant_per_second": {"r²SCAN+rVV10": [9.4, 10.9, 11.9], "rev-vdW-DF2": [10.1, 11.5, 12.4], "optB88-vdW": [8.2, 9.9, 11.1], "HSE06-D3(BJ)": [8.0, 9.8, 11.0], "ωB97M-V": [9.4, 10.9, 11.9], "spread": [2.1, 1.7, 1.4]}}}, "fastest_reaction_by_r²SCAN+rVV10_at_250_C": {"equation": "NH₂* + BuSH → SBu* + NH₃", "sort": "condensation of its S–H with the face's N–H group", "lengths_at_its_top_Å": {"S–H, parting": 2.42, "H–N, forming": 1.02, "Si–S, forming": 2.84}, "reaction_energy_with_the_by_product_in_the_gas_eV": {"r²SCAN+rVV10": -0.19, "rev-vdW-DF2": -0.22, "optB88-vdW": -0.29, "HSE06-D3(BJ)": -0.34, "ωB97M-V": -0.2, "spread": "0.15 eV (79%)"}, "the_same_with_the_product_settled_to_a_lower_form_which_the_rates_do_not_use_eV": {"r²SCAN+rVV10": -0.32, "rev-vdW-DF2": -0.33, "optB88-vdW": -0.42, "HSE06-D3(BJ)": -0.46, "ωB97M-V": -0.36, "spread": "0.14 eV (44%)"}, "desorption_barrier_of_the_by_product_eV": {"r²SCAN+rVV10": 0.54, "rev-vdW-DF2": 0.51, "optB88-vdW": 0.57, "HSE06-D3(BJ)": 0.56, "ωB97M-V": 0.55, "spread": "0.06 eV (11%)"}, "vibrations": "calculated", "log10_prefactor_per_second_at_250_C": 11.6}, "other_reactions": [{"equation": "BuSH → SBu* + H*, by S–H scission, opening one of the face's Si–N bonds", "notes_on_the_results": {"doubts": ["At 250 °C its product mostly falls back."]}}]}}, "inhibitor_layers": {"TiN(100)": {"form": "a layer of C₄H₉S from BuSH, held by S–Ti bonds (BuSH → C₄H₉S* + ½ H₂)", "doubts": ["Some of these results are doubtful; see the notes after them."], "molecules_in_the_cell": 10, "molecules_per_nm2": 5.6, "height_Å": 7.6, "bonds_to_the_face": {"S–Ti": {"for_each_molecule": 1.8, "mean_Å": 2.59}}, "share_of_the_face_hidden_from_above": 1.0, "widest_opening_from_above_Å": 0.1, "widest_opening_with_one_missing_Å": 0.3, "energy_of_adding_the_first_eV": {"r²SCAN+rVV10": -1.57, "rev-vdW-DF2": -1.33, "optB88-vdW": -1.49, "spread": "0.24 eV (15%)"}, "loss_by_heat": {"equation": "C₄H₉S* → C₄H₉* + S*", "doubts": ["Like thiolates on this face pass their alkyl to a neighbour's S, over far lower tops. No such path was calculated here, so the layer may go sooner than this.", "Some of these results are doubtful; see the notes after them."], "reaction_energy_eV": {"rev-vdW-DF2": 2.47, "optB88-vdW": 2.38}, "vibrations": "calculated and estimated", "notes_on_the_results": {"doubts": ["By r²SCAN+rVV10 at 250 °C its product mostly falls back, so its rate of crossing is an upper limit on its decomposing by this path.", "A stretch of its way has no located saddle, and a higher one may lie there.", "In C₄H₉S* → C₄H₉* + S* nothing was followed to the gas. Its products lie where the path ended, which may be far above their lowest places. So the molecule may decompose nearly as fast as it crosses that top.", "The layer is crowded, in that its weakest molecule gains up to 0.6 eV less than a lone one in r²SCAN+rVV10. Any one molecule's loss can relieve that, so a fast loss may only thin the layer."]}}, "loss_by_H₂": {"equation": "C₄H₉S* + H₂ → BuSH + H* (one of its paths)", "doubts": ["Some of these results are doubtful; see the notes after them."], "vibrations": "calculated", "notes_on_the_results": {"doubts": ["A stretch of its way has no located saddle, and a higher one may lie there.", "This is of H₂'s binding. No bound state of the whole molecule was found.", "The layer is crowded, in that its weakest molecule gains up to 0.6 eV less than a lone one in r²SCAN+rVV10. Any one molecule's loss can relieve that, so a fast loss may only thin the layer."]}}, "notes_on_the_results": {"doubts": ["The program warned of the cell with 8 molecules (density in vacuum).", "The program warned of the cell with 10 molecules (density in vacuum).", "The program warned of the cell with 11 molecules (density in vacuum)."]}}, "Si₃N₄": {"height_Å": 4.0, "bonds_to_the_face": {"S–Si": {"for_each_molecule": 1.0, "mean_Å": 2.16}}, "share_of_the_face_hidden_from_above": 0.75, "widest_opening_with_one_missing_Å": 5.9, "face's_protons_left_in_the_cell": {"N–H": 9}, "energy_of_adding_the_first_eV": {"r²SCAN+rVV10": -0.42, "rev-vdW-DF2": -0.42, "optB88-vdW": -0.54, "HSE06-D3(BJ)": -0.61, "ωB97M-V": -0.45, "spread": "0.19 eV (45%)"}, "notes_on_the_results": {"doubts": ["By r²SCAN+rVV10 this form wouldn't be taken up in 100 s at 100 Pa and then stay for a second, between 100 and 300 °C, so the layer may not form."]}}}, "precursor_on_a_full_layer": {"TiN(100)": {"cell": "1.78 nm², with 300 atoms in the slab and its layer, 2×2 k-points and a cutoff of 540 eV", "not_searched": ["The clean face's reaction Ru(acac)₂(CO)₂ → Ru(acac)(CO)₂* + acac* wasn't searched here."], "whole_molecule": {"held_by": "no bond or hydrogen bond, going by distances", "shortest_distances_Å": {"its O to an inhibitor's H": 2.58}, "height_of_its_Ru_above_the_undisturbed_layer's_highest_heavy_atom_Å": 4.5, "bader_charge_of_the_bound_molecule_e": -0.01, "binding_energy_eV": {"r²SCAN+rVV10": -0.47, "rev-vdW-DF2": -0.4, "optB88-vdW": -0.65, "spread": "0.25 eV (53%)"}, "vibrations": "estimated", "desorption": {"log10_rate_constant_per_second": {"r²SCAN+rVV10": ["at once", "at once", "at once"], "rev-vdW-DF2": ["at once", "at once", "at once"], "optB88-vdW": [12.3, "at once", "at once"]}}}, "notes_on_the_results": {"doubts": ["The search met a form of the layer that lies 0.61 eV below the one that it was given, and its energies count from that."]}}, "Si₃N₄": "It wasn't calculated, since this layer isn't shown to stay at any of these temperatures, by any of the methods."}, "precursor_on_a_layer_with_one_molecule_missing": {"TiN(100)": {"cell": "1.78 nm², with 286 atoms in the slab and its layer, 2×2 k-points and a cutoff of 540 eV", "not_searched": ["The clean face's reaction Ru(acac)₂(CO)₂ → Ru(acac)(CO)₂* + acac* wasn't searched here."], "whole_molecule": {"held_by": "no bond or hydrogen bond, going by distances", "shortest_distances_Å": {"its C to an inhibitor's H": 2.6}, "height_of_its_Ru_above_the_undisturbed_layer's_highest_heavy_atom_Å": 2.8, "bader_charge_of_the_bound_molecule_e": -0.01, "binding_energy_eV": {"r²SCAN+rVV10": -0.59, "rev-vdW-DF2": -0.49, "optB88-vdW": -0.8, "spread": "0.31 eV (53%)"}, "vibrations": "estimated", "desorption": {"log10_rate_constant_per_second": {"r²SCAN+rVV10": ["at once", "at once", "at once"], "rev-vdW-DF2": ["at once", "at once", "at once"], "optB88-vdW": [10.5, 12.1, "at once"]}}}, "notes_on_the_results": {"doubts": ["The search met a form of the layer that lies 0.19 eV below the one that it was given, and its energies count from that."]}}, "Si₃N₄": "It wasn't calculated, since this layer isn't shown to stay at any of these temperatures, by any of the methods."}, "comparison": {"about": "These are calculated steps on ideal slabs, and no forecast of whether or where a film grows, even where the methods agree. A rule that we built on such steps called 22 of 50 published cases of selective deposition rightly (44%), where always saying “no selectivity” gets 25. What follows comes from the same states as the rates above. The precursor's uptake is how often an empty site gains it for at least a second. Where the bound molecule stays that long, every collision is assumed to count, less any that a calculated saddle before that state turns back. Otherwise it's the collisions times the chance of its likeliest reaction that leaves its central atom there. It has a range where a product can fall back or carry that atom off, or where the whole molecule, if it ignored its neighbours, would fill most sites but leaves within a second, as the further step that uses that state up takes a second or no time. Where r²SCAN+rVV10 has a by-product leave within that second, its calculated exit is the further step, and gives no range. By our own criterion the inhibitor stays where a lone molecule takes the layer's form within 100 s at 100 Pa, and then can't return to the gas within a second. A form that loses an H to a metal, or an acidic one to a bare metallic nitride's N or a metal's adsorbed O (whose hop to the metal is assumed), stays instead unless it's over 0.2 eV uphill in free energy, with that H adsorbed or gone as H₂ at 0.1 Pa, and always where we lack the H's energy. The layer is then taken to be complete, unless heat removes one of its molecules, or takes one over the top of a scission on a metal (other than a β hydrogen's), within a second, which may only thin it, and the precursor then has no rate. Nor has it where a form that wouldn't last crosses such a top, or loses one of two fragments other than H, sooner than it returns to the gas. Otherwise, where no form stays the surface is taken to be clean, though a few molecules may still break there, and where only another form does, whose layer wasn't calculated, the precursor has no rate. A layer is full by our own cut-off on what a further molecule gains, and a missing molecule's site is as it was before the inhibitor came. Further bonds, cross-links and reactions of a molecule's leftover ligands are left out, and only a few sorts of loss were searched. A form that has given off a by-product is assumed not to return, though on a hydroxylated oxide it might, by taking a neighbouring OH's proton.", "the_inhibitor's_fate": {"TiN(100)": {"note": "These leave out a possible way of decomposing, which wasn't searched.", "r²SCAN+rVV10": ["stays", "stays", "stays"], "rev-vdW-DF2": ["stays", "stays", "stays"], "optB88-vdW": ["stays", "stays", "stays"]}, "Si₃N₄": {"r²SCAN+rVV10": ["reacts too slowly to stay", "reacts too slowly to stay", "reacts too slowly to stay"], "rev-vdW-DF2": ["reacts too slowly to stay", "reacts too slowly to stay", "reacts too slowly to stay"], "optB88-vdW": ["reacts too slowly to stay", "reacts too slowly to stay", "reacts too slowly to stay"], "HSE06-D3(BJ)": ["reacts too slowly to stay", "reacts too slowly to stay", "reacts too slowly to stay"], "ωB97M-V": ["reacts too slowly to stay", "reacts too slowly to stay", "reacts too slowly to stay"]}}, "log10_of_the_precursor's_uptake_on_TiN(100)_over_that_on_Si₃N₄": {"without the inhibitor": {"r²SCAN+rVV10": [14.4, 12.2, 10.9], "rev-vdW-DF2": [13.9, 12.5, 11.6], "optB88-vdW": [11.7, 10.1, 9.0], "spread": [2.7, 2.4, 2.6]}}, "at_250_C": {"the inhibitor": "By r²SCAN+rVV10, on TiN(100) the inhibitor stays, and on Si₃N₄ it reacts too slowly to stay. On TiN(100) the layer's form lasts only if the H that it loses is carried off. On TiN(100) the layer may decompose far sooner than calculated, by a scission that wasn't searched. On Si₃N₄ the inhibitor would react in about 10^4.7 s, so a longer dose or a slightly lower barrier would leave some of it.", "without the inhibitor": "By r²SCAN+rVV10, on TiN(100) the precursor binds by 3.7 eV and stays, and is assumed to be taken up at every collision, which is an upper limit, as any barrier on its way in is left out. On TiN(100) its bound state already has a bond far longer than in the gas, and so is partly reacted. On Si₃N₄ the precursor is taken up by reacting (N–H* + Ru(acac)₂(CO)₂ → N–Ru(acac)(CO)₂* + Hacac), at about 10^-8 s⁻¹. On Si₃N₄ that reaction may have an easier way than the one that is given, so the rate may be too low. Its calculated uptake is at least tenfold faster on TiN(100) by all 3 methods."}}, "run_times": {"about": "Measured hours of all the calculations that this pair draws on, most of which other records share. A card is a GPU.", "programs": ["dft", "dft", "PET-MAD-S 1.6.0", "dft-python", "simple-dftd3 1.7"], "r²SCAN+rVV10": {"core_hours": 4864.18}, "rev-vdW-DF2": {"core_hours": 260.73}, "optB88-vdW": {"core_hours": 325.58}, "HSE06-D3(BJ)": {"core_hours": 107.65, "card_hours": 0.07}, "ωB97M-V": {"core_hours": 377.17, "card_hours": 0.14}, "searches, and other runs": {"core_hours": 1543.85, "card_hours": 0.35}}}